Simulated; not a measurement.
{"formula": "Cs2SnBrCl3", "space_group": "I4mm", "property": "relaxed structure and formation energy", "method": {"name": "r²SCAN+rVV10", "program": "dft"}, "notes": ["A learned potential took the relaxation's first steps, and DFT finished it. No distortion of lower symmetry was looked for, except any that an order of spins or orbitals brings, so the crystal may be unstable against one.", "The values with spin–orbit coupling rest on a further run, with no atom moved. All the others leave it out.", "The hull is built from a list of measured and predicted phases of these elements, in the same method. Most of those were relaxed by a learned potential and then loosely by DFT, which in a few left the potential's cell as it was.", "A label such as Cs1 counts that element's sites, in the structure's order.", "The formation energy is relative to bcc Cs, grey Sn, solid Br₂ and Cl₂ molecules.", "Our list of phases has no other structure of this formula, so none was compared.", "The gap of a halide in r²SCAN+rVV10 is typically 25 to 35% too narrow, by our tests.", "With spin–orbit coupling a gap in r²SCAN+rVV10 is usually too narrow, so it needn't be nearer the real one than the gap without."], "structure": {"cell": {"a": 5.498, "c": 17.568}, "sites": [["Cs", "2a", 0, 0, 0], ["Cs", "2a", 0, 0, 0.2764], ["Sn", "2a", 0, 0, 0.6309], ["Br", "2a", 0, 0, 0.8017], ["Cl", "2a", 0, 0, 0.4738], ["Cl", "4b", 0, 0.5, 0.1336]], "relaxed_in": "r²SCAN+rVV10", "before_relaxation": {"source": "a calculated one from the Open Quantum Materials Database", "space_group": "I4mm", "cell": {"a": 5.58, "c": 17.866}, "sites": [["Cs", "2a", 0, 0, 0], ["Cs", "2a", 0, 0, 0.2809], ["Sn", "2a", 0, 0, 0.6328], ["Br", "2a", 0, 0, 0.8024], ["Cl", "2a", 0, 0, 0.477], ["Cl", "4b", 0, 0.5, 0.1354]]}}, "values": {"formation_energy_eV_per_atom": -1.796, "energy_above_hull_meV_per_atom": 24, "cohesive_energy_eV_per_atom": 3.29, "band_gap_eV": 1.59, "gap_is_direct": true, "least_direct_gap_eV": 1.59, "density_g_per_cm3": 3.57, "volume_Å3_per_atom": 37.93, "magnetic_order": "none", "formation_energy_with_spin_orbit_eV_per_atom": -1.791, "band_gap_with_spin_orbit_eV": 1.42, "least_direct_gap_with_spin_orbit_eV": 1.42, "dimensions_of_bonding": 3, "is_polar": true, "nearest_neighbours_Å": {"Sn–Cl": 2.75, "Sn–Br": 3.0, "Cs–Cl": 3.47, "Cs–Br": 3.48}, "neighbours": {"Cs1": "1 Br at 3.48 Å and 8 Cl (4 at 3.61 and 4 at 3.91 Å)", "Cs2": "5 Cl (1 at 3.47 and 4 at 3.72 Å) and 4 Br at 3.91 Å", "Sn": "5 Cl (4 at 2.75 and 1 at 2.76 Å) and 1 Br at 3.00 Å [SnCl₅Br octahedron]", "Br": "1 Sn at 3.00 Å and 5 Cs (1 at 3.48 and 4 at 3.91 Å)", "Cl1": "1 Sn at 2.76 Å and 5 Cs (1 at 3.47 and 4 at 3.91 Å)", "Cl2": "2 Sn at 2.75 Å (178° apart) and 4 Cs (2 at 3.61 and 2 at 3.72 Å)"}, "lowest_mixture_of_other_formulas": [{"formula": "CsSnCl3", "space_group": "P2_1/c", "share_of_atoms": 0.714, "formation_energy_eV_per_atom": -1.724, "structure_is_from": "the Materials Project"}, {"formula": "CsBr", "space_group": "Pm-3m", "share_of_atoms": 0.286, "formation_energy_eV_per_atom": -2.06, "structure_is_from": "the Materials Project"}], "energy_above_that_mixture_meV_per_atom": 24}, "notes_on_the_results": {"notes": ["Through its 1 Br and 5 Cl, Sn shares corners with 4 Sn (Sn–Cl–Sn 178°). That count leaves out Cs.", "No moments survive from a start with parallel spins.", "The band gap is direct, at the zone-boundary point k = (0.5, 0.5, 0). Here k is in the reciprocal axes of the conventional cell."], "on_the_method": {"known_error": "On compounds with a large volume per atom in our tests, it missed measured formation enthalpies by 0.06 eV per atom and volumes by 1.7% on average. Its competing phases and elements may have used any of our builds. Put on one zero, their energies agreed within 0.13 meV per atom in nine of ten, but about one magnetic run in fifty ended in another state."}}, "run_times": {"relaxation_and_ground_state": ["The learned potential PET-MAD, first guess at the structure, which DFT may not use (7 atoms): 14 s on 4 vCPUs (AMD EPYC).", "r²SCAN+rVV10 single point, 2 runs (7 atoms, 32 k-points): 10 s and 17 s (spin-polarised) on 4 vCPUs (Intel Xeon).", "r²SCAN+rVV10 relaxation (7 atoms, 32 k-points, 7 steps): 19 s on 4 vCPUs (Intel Xeon).", "r²SCAN+rVV10 relaxation (7 atoms, 147 k-points, 5 steps): 11 s on 16 vCPUs (Intel Xeon).", "r²SCAN+rVV10 single point with band energies, 2 runs (7 atoms, 36 k-points): 11 s (bands at 16 k-points) and 20 s (bands at 51 k-points) on 4 vCPUs (Intel Xeon).", "r²SCAN+rVV10+SOC single point with band energies (7 atoms, 32 k-points, bands at 7 k-points): 27 s on 4 vCPUs (Intel Xeon).", "r²SCAN+rVV10+SOC single point with band energies (7 atoms, 32 k-points, with a search for the band edges over many further k-points): 15 s on 16 vCPUs (Intel Xeon).", "Together these used 15 vCPU-minutes."]}}